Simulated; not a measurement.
{"formula": "MgPdPt2O6", "space_group": "Cmmm", "property": "point defect", "of": {"defect": "Mg on Pd's site"}, "method": {"name": "r²SCAN supercell at one k-point, searched from several starting structures in PBEsol, relaxed in VASP, given its energies by single points in our DFT code, corrected for its size, and set against HSE06's band edges", "program": "VASP 6.6.1 for the supercells' structures, with our DFT code for their energies, our DFT code for the band edges and the permittivity, and pydefect 0.10.1 for the correction", "known_error": "This sort of defect wasn't checked systematically, but donors' levels deeper than 0.1 eV were 0.4 eV from measured ones on average, and anion vacancies' 0.6 eV; formation energies were 0.5 eV off for Schottky and Frenkel pairs, nearly all in halides, and a like calculation of neutral oxygen vacancies was 0.8 eV off. All those tests but the oxygen vacancies' had VASP's energies for the supercells, and not our DFT code's. The cells weren't relaxed again in our DFT code, which would usually change the energies only slightly."}, "notes": ["Charges from +2 to −2 were calculated, in a supercell of 80 atoms whose images lie 9.5 Å apart. There, at one mean-value k-point, away from Γ, VASP relaxed twelve defect structures with PBEsol, and then, with r²SCAN, the best at each charge that the defect held. A relaxation stops, often at its first step in the second functional, once it is predicted to gain under 4 meV more in the first or 8 meV in the second, and that gain is counted. One that runs out of steps may have up to 50 meV left. The size correction (after Kumagai and Oba) uses a static permittivity of 11.5 to 13.6 by axis.", "An electron that might trap itself beside it wasn't sought. Only the nearest neighbours are listed, so longer bonds may be left out."], "caution": "Some of these results are doubtful; see the notes after them.", "values": {"host_band_gap_eV": 2.17, "stable_charges": [0], "transition_levels": [], "formation_energy_with_fermi_level_at_valence_band_top_eV": {"0": 1.04}, "formation_energy_with_fermi_level_in_mid_gap_eV": 1.04, "growth_for_these_energies": {"chemical_potentials_from_elements_at_0_K_eV": {"Mg": -4.88, "Pd": -0.09}, "in_equilibrium_with": ["solid PdO from the Materials Project", "solid PdPt₃ from Alexandria", "solid Mg₆PtO₈ from our own calculations"]}}, "structure": {"cell": {"a": 7.079, "b": 9.92, "c": 3.17}, "sites": [["Mg", "2a", 0, 0, 0], ["Pd", "2b", 0.5, 0, 0], ["Pt", "4f", 0.25, 0.25, 0.5], ["O", "4j", 0, 0.1482, 0.5], ["O", "8p", 0.2125, 0.3723, 0]], "relaxed_in": "r²SCAN", "starting_structure": "a calculated one from the Open Quantum Materials Database"}, "ground_state": {"method": "r²SCAN", "program": "our DFT code", "energy_above_hull_meV_per_atom": 0, "magnetic_order": "none"}, "notes_on_the_results": {"notes": ["Aligned by the mean electrostatic potential, HSE06's valence-band top lies 0.78 eV below r²SCAN's, and its conduction-band bottom 0.45 eV above r²SCAN's, whose gap is 0.94 eV with the supercell's settings. These values leave out spin–orbit coupling, which hardly changes the ground state's gap. Unless it is said below, a deep level stays put while those edges move, so its depth changes by that edge's shift.", "The formation energies and levels are from single points in our DFT code with r²SCAN, at the same k-point, on the structures that VASP relaxed: the perfect cell's and the defect's at a charge of 0. The elements' energies are our DFT code's too, as the chemical potentials are. The structures, the spins and the orbitals that decide which states count are VASP's. So are r²SCAN's own gap and band edges above.", "The defect is neutral at every Fermi level, with no level in the gap.", "At a charge of 0, it has 4 O at 1.95 Å, where Pd had 4 O at 1.97 Å.", "By these energies the crystal can't form from O₂ at 1000 K and 1 bar (−1.10 eV for O), so the growth that needs the least of that gas is taken, whether or not it is the best.", "The remaining notes are on the crystal's structure and ground state.", "In our tests on compounds of Rh, Ir, Pd, Pt or Au with oxygen or a halogen, so narrow a gap in r²SCAN was typically 45 to 65% narrower than HSE06's, which may itself be too wide."]}, "run_times": {"this_property": ["Our DFT code, r²SCAN single point (10 atoms, 105 k-points): 7 s on 4 vCPUs (AMD EPYC).", "Our DFT code, HSE06 single point with band energies (10 atoms, 150 k-points, bands at 5 k-points): 94 s on 16 vCPUs (AMD EPYC).", "Our DFT code, r²SCAN single point with band energies (10 atoms, 150 k-points, bands at 4 k-points): 8 s on 4 vCPUs (AMD EPYC).", "Our DFT code, r²SCAN DFPT Γ-point phonons, permittivity and Born charges with their ground state (10 atoms, 240 k-points, further k-points of its own for the field's response): 43 s on 16 vCPUs (AMD EPYC).", "pydefect, finite-size charge corrections, 13 runs: 2 to 3 s each on 4 vCPUs (Intel Xeon), summing to 28 s.", "Our DFT code, r²SCAN single point, 2 runs (80 atoms, 1 k-point): 36 to 51 s each on 4 vCPUs (Intel Xeon).", "Its runs, timed or not, include those on the perfect crystal, and any on an element, but not those behind its hull of competing phases."]}}